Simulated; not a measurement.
{"formula": "BaCo(CO3)F2", "space_group": "P6_3", "property": "band gap and magnetic moments under pressure", "method": {"name": "r²SCAN+U (U = 2.3 eV on Co), from cells of slightly less and more volume with the shape and atoms relaxed, at 0 K", "program": "dft", "known_error": "In our tests of r²SCAN on nine mostly stiff crystals without moments, the gap's dE/d ln V was on average 1.0 eV from the measured one and its dE/dP 7 meV per GPa, though a soft crystal's error per GPa can be many times that, and those tests say nothing of a magnet's slopes."}, "notes": ["The remaining notes are on the crystal's structure and ground state.", "In our tests on oxides, the gap in r²SCAN with a U missed measured ones by 0.5 eV on average, and was about as often too wide as too narrow.", "r²SCAN+U can choose the wrong magnetic order, or give one to a crystal that really has none.", "With a U, an order of the d orbitals can distort a crystal far more than it really does."], "caution": "Some of these results are doubtful; see the notes after them.", "values": {"gap_slope_with_pressure_meV_per_GPa": -15.7, "gap_slope_with_log_volume_eV": 1.0, "least_direct_gap_slope_with_log_volume_eV": 0.83, "log_moment_slope_with_log_volume": 0.02, "hydrostatic_bulk_modulus_GPa": 63.7}, "structure": {"cell": {"a": 4.866, "c": 9.827}, "sites": [["Ba", "2a", 0, 0, 0], ["Co", "2b", "1/3", "2/3", 0.248], ["C", "2b", "1/3", "2/3", 0.7585], ["O", "6c", 0.1082, 0.3768, 0.7583], ["F", "2b", "1/3", "2/3", 0.0482], ["F", "2b", "1/3", "2/3", 0.4575]], "relaxed_in": "r²SCAN+U (U = 2.3 eV on Co)", "starting_structure": "a calculated one from the Open Quantum Materials Database"}, "ground_state": {"method": "r²SCAN+U", "program": "dft", "energy_above_hull_meV_per_atom": 11, "band_gap_eV": 3.93, "magnetic_order": "antiferromagnetic"}, "notes_on_the_results": {"notes": ["With 2% less and more volume (steps of 0.02 in ln V), and the shape and atoms relaxed, in the same magnetic order, the pressure changes by +1.36 and −1.19 GPa, which is a bulk modulus of 63.7 GPa. Each 1% of volume changes a by 0.20% and c by 0.60%.", "The r²SCAN+U gap changes by −20 meV when squeezed and by +20 meV when stretched, so dE/d ln V is 1.00 eV and dE/dP is −15.7 meV per GPa.", "The least direct gap changes by −16 meV when squeezed and by +17 meV when stretched, so its dE/d ln V is 0.83 eV and its dE/dP is −13.0 meV per GPa.", "The integral of the spin density's size, which is 0.38 μB per atom, changes by −0.04% when squeezed and by +0.04% when stretched, so d ln m/d ln V is 0.02.", "A slope of under 1 eV in the volume is within the method's error, so even its sign is unsure.", "The remaining notes are on the crystal's structure and ground state.", "The crystal's relaxation began in space group P6_3/m with 16 atoms in the primitive cell, and didn't keep that symmetry."]}, "run_times": {"this_property": ["r²SCAN+U relaxation in a fixed cell, 7 runs (32 atoms, 108 k-points, spin-polarised): from 76 s (1 step) to 3.5 min (8 steps) on 16 vCPUs (AMD EPYC), summing to 18 min.", "r²SCAN+U single point with band energies, 3 runs (32 atoms, 108 k-points, bands at 70 k-points, spin-polarised): 1.9 to 2.0 min each on 16 vCPUs (AMD EPYC), summing to 5.8 min.", "Together these used 6.4 vCPU-hours."]}}